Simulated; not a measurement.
{"formula": "Rb4HgBr7", "space_group": "C2/m", "property": "relaxed structure and formation energy", "method": {"name": "r²SCAN+rVV10", "program": "dft"}, "notes": ["A learned potential took the relaxation's first steps, and DFT finished it. No distortion of lower symmetry was looked for, except any that an order of spins or orbitals brings, so the crystal may be unstable against one.", "The values with spin–orbit coupling rest on a further run, with no atom moved. All the others leave it out.", "The hull is built from a list of measured and predicted phases of these elements, in the same method. Most of those were relaxed by a learned potential and then loosely by DFT, which in a few left the potential's cell as it was.", "The states at the Fermi level are averaged over about 0.1 eV.", "A label such as Rb1 counts that element's sites, in the structure's order.", "The formation energy is relative to bcc Rb, solid Hg and solid Br₂.", "Our list of phases has no other structure of this formula, so none was compared."], "caution": "Some of these results are doubtful; see the notes after them.", "structure": {"cell": {"a": 16.36, "b": 5.797, "c": 11.016, "beta": 118.64}, "sites": [["Rb", "4i", 0.2751, 0, 0.6985], ["Rb", "4i", 0.448, 0, 0.2612], ["Hg", "2a", 0, 0, 0], ["Br", "2b", 0, 0.5, 0], ["Br", "4i", 0.0701, 0, 0.2587], ["Br", "4i", 0.2347, 0, 0.9888], ["Br", "4i", 0.3437, 0, 0.4509]], "relaxed_in": "r²SCAN+rVV10", "before_relaxation": {"source": "a calculated one from the Alexandria database", "space_group": "C2/m", "cell": {"a": 17.336, "b": 5.887, "c": 11.312, "beta": 119.02}, "sites": [["Rb", "4i", 0.2748, 0, 0.6946], ["Rb", "4i", 0.4474, 0, 0.2625], ["Hg", "2a", 0, 0, 0], ["Br", "2b", 0, 0.5, 0], ["Br", "4i", 0.0667, 0, 0.2557], ["Br", "4i", 0.2412, 0, 0.99], ["Br", "4i", 0.346, 0, 0.4513]]}}, "values": {"formation_energy_eV_per_atom": -1.414, "energy_above_hull_meV_per_atom": 78, "cohesive_energy_eV_per_atom": 2.62, "band_gap_eV": 0.0, "states_at_fermi_level_per_eV_per_atom": 0.05, "unenhanced_sommerfeld_coefficient_mJ_per_K2_per_mol_of_atoms": 0.11, "density_g_per_cm3": 3.99, "volume_Å3_per_atom": 38.2, "magnetic_order": "none", "formation_energy_with_spin_orbit_eV_per_atom": -1.412, "band_gap_with_spin_orbit_eV": 0.0, "states_at_fermi_level_with_spin_orbit_per_eV_per_atom": 0.05, "dimensions_of_bonding": 3, "is_polar": false, "nearest_neighbours_Å": {"Hg–Br": 2.51, "Br–Br": 2.93, "Rb–Br": 3.27}, "neighbours": {"Rb1": "7 Br at 3.41 to 3.73 Å [1 more Br at 4.38 Å]", "Rb2": "8 Br (6 at 3.27 to 3.53 and 2 at 4.13 Å)", "Hg": "4 Br (2 at 2.51 and 2 at 2.90 Å, the nearest two 180° apart) [HgBr₄, flat, with angles of 90 and 180°]", "Br1": "2 Hg at 2.90 Å (180° apart) and 4 Rb (2 at 3.37 and 2 at 3.59 Å)", "Br2": "1 Hg at 2.51 Å and 4 Rb (2 at 3.53 and 2 at 3.73 Å)", "Br3": "2 Br at 2.93 Å (163° apart) and 4 Rb (1 at 3.34, 1 at 3.56 and 2 at 4.13 Å)", "Br4": "5 Rb at 3.27 to 3.44 Å"}, "lowest_mixture_of_other_formulas": [{"formula": "Rb4HgBr6", "space_group": "R-3c", "share_of_atoms": 0.764, "formation_energy_eV_per_atom": -1.616, "structure_is_by_analogy": true}, {"formula": "RbBr3", "space_group": "Pnma", "share_of_atoms": 0.167, "formation_energy_eV_per_atom": -1.063, "structure_is_by_analogy": true}, {"formula": "RbHgBr3", "space_group": "Pnma", "share_of_atoms": 0.069, "formation_energy_eV_per_atom": -1.157, "structure_is_by_analogy": true}], "energy_above_that_mixture_meV_per_atom": 78}, "notes_on_the_results": {"notes": ["Through its 4 Br, Hg shares corners with 2 Hg (Hg–Br–Hg 180°). That count leaves out Rb.", "No lower state came from starting with parallel spins.", "By the formula's charges, there are holes on its Hg or its anions, which r²SCAN+rVV10 may spread too far. So the real crystal may have moments or a gap, as most other salts with such holes do in our calculations."], "on_the_method": {"known_error": "On compounds with a large volume per atom in our tests, it missed measured formation enthalpies by 0.06 eV per atom and volumes by 1.7% on average. Its competing phases and elements may have used any of our builds. Put on one zero, their energies agreed within 0.13 meV per atom in nine of ten, but about one magnetic run in fifty ended in another state."}}, "run_times": {"relaxation_and_ground_state": ["The learned potential PET-MAD, first guess at the structure, which DFT may not use (12 atoms): 16 s on 4 vCPUs (AMD EPYC).", "r²SCAN+rVV10 single point, 2 runs (12 atoms): 20 s (24 k-points, spin-polarised) and 24 s (45 k-points, light settings) on 4 vCPUs (Intel Xeon).", "r²SCAN+rVV10 single point, 2 runs (12 atoms, 45 k-points, spin-polarised, light settings): 10 s each on 16 vCPUs (Intel Xeon).", "r²SCAN+rVV10 relaxation, 2 runs (12 atoms): 28 s (200 k-points, 5 steps) and 29 s (108 k-points, 8 steps) on 16 vCPUs (Intel Xeon).", "r²SCAN+rVV10 single point with band energies (12 atoms, 108 k-points, bands at 156 k-points): 22 s on 16 vCPUs (Intel Xeon).", "r²SCAN+rVV10 single point with density of states (12 atoms, 45 k-points, 360-point k-mesh for the density of states): 30 s on 16 vCPUs (Intel Xeon).", "r²SCAN+rVV10+SOC single point with density of states (12 atoms, 45 k-points, 360-point k-mesh for the density of states): 77 s on 16 vCPUs (Intel Xeon).", "Together these used 59 vCPU-minutes."]}}